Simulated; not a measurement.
{"formula": "KCdAs", "space_group": "P4/nmm", "property": "large polarons", "method": {"name": "r²SCAN+rVV10, by Fröhlich's model and Feynman's solution of it, from the band masses, the Born charges and the vibrations at Γ, with the response to a field in r²SCAN", "program": "dft", "known_error": "In our tests on six simple semiconductors and halides, the electrons' coupling lay within 20% of the value that follows from measurements in five (listed by Devreese, arXiv:cond-mat/0004497) and was half of it in CuCl (whose measured phonon we took from memory), and holes, edges of d or f bands and compounds of Pb, Bi or Po weren't tested."}, "notes": ["Spin–orbit coupling is left out. Where an edge is made of the levels of As, other than s levels, it can change that carrier's mass severalfold, and the other values change with the mass.", "Masses are in electron masses, at the polar phonons' energy from each band edge, and α is the Fröhlich coupling. The model leaves out short-range forces, which can trap a carrier whatever its α."], "caution": "Some of these results are doubtful; see the notes after them.", "values": {"electron_frohlich_coupling": 0.443, "electron_polaron_binding_meV": 9.5, "electron_polaron_mass_m_e": 0.11, "hole_frohlich_coupling": null, "hole_polaron_binding_meV": null, "hole_polaron_mass_m_e": null, "mean_longitudinal_polar_phonon_meV": 21}, "structure": {"origin_choice": 2, "cell": {"a": 4.538, "c": 7.852}, "sites": [["K", "2c", 0.25, 0.25, 0.3506], ["Cd", "2a", 0.75, 0.25, 0], ["As", "2c", 0.25, 0.25, 0.7919]], "relaxed_in": "r²SCAN+rVV10", "starting_structure": "a calculated one from the Materials Project"}, "ground_state": {"method": "r²SCAN+rVV10", "program": "dft", "energy_above_hull_meV_per_atom": 0, "magnetic_order": "none"}, "notes_on_the_results": {"notes": ["ε∞ is 8.46 and ε₀ is 15.6, and 1/ε∞ − 1/ε₀, as a mean over directions, is 0.0541. The longitudinal polar modes that screen most lie between 19 and 23 meV.", "Electrons, at Γ: the conductivity mass is 0.10, and α uses ⟨√m⟩² = 0.10. Summed over the polar modes, α is 0.44, and with a mean phonon of 21 meV the length √(ħ/2mω) is 41.7 Å. The polaron is bound by 9.5 meV, and its mass is 0.11.", "Holes, at Z: their bands are flat in some direction, so they have no mass, and the model doesn't apply.", "With so narrow a calculated gap, ε∞ and a light band's mass can be far off, and the polarons' values with them.", "The remaining notes are on the crystal's structure and ground state.", "At its size, the gap in r²SCAN+rVV10 is typically 20 to 40% too narrow, by our tests, and can be under half the real one."]}, "run_times": {"this_property": ["r²SCAN+rVV10 finite-difference Γ-point phonons with their ground state (6 atoms, 216 k-points): 33 s on 16 vCPUs (Intel Xeon).", "r²SCAN DFPT permittivity and Born charges with their ground state (6 atoms, 216 k-points, further k-points of its own for the field's response): 2.0 min on 4 vCPUs (Intel Xeon 6975P-C).", "r²SCAN+rVV10 single point with band energies, 2 runs (6 atoms, 128 k-points, bands at 49 k-points): 15 to 16 s each on 4 vCPUs (Intel Xeon).", "Together these used 19 vCPU-minutes."]}}